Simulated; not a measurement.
{"subject": "A step of wet etching: the Ge–H bond of GeH(GeH₃)₂–H, attacked in water by HO₂⁻, keeping its O–O bond, with 3 further water molecules", "context": "The cluster is a free molecule that stands for one site of germanium, with no lattice to hold it. The etchant is met in the SC-1 clean. Clusters and etchants are crossed systematically, so this needn't be a workable etch, and one step's rate isn't a film's etch rate.", "cluster_smiles": "[GeH3][GeH:1]([GeH3])[H:2]", "etchant_smiles": "[O-:3]O", "numbered_atoms": "1 is the centre, 2 leaves it, and 3 or an atom like it attacks. Protons on N, O, S and halogens are free to move, so the names are of the starting forms.", "total_charge": -1, "method": {"search": "A learned potential (OrbMol-v2), with a correction for the solvent that we fitted to DFT, searched at random for the complexes, intermediates and saddles, with protons passing directly or by way of the other molecules. It kept only paths on which the named etchant breaks the named bond, though a water may bind the centre too, and which leave the cluster's other bonds whole. So an attack by another of the molecules, on another bond or on a capping group may be faster. Most of that search ran on a quicker network that we taught to copy the potential, which then refined the lowest. All structures are closed shells, so no path by way of radicals, or of the solid's own electrons and holes, was searched.", "structures_and_vibrations": "B3LYP-D4 in PySCF, in a C-PCM continuum of water with SMD's radii (but at least 2 Å for metals), then converged the lowest candidates, followed each saddle downhill to both its ends by relaxations in short steps, and gave the vibrations, by differences of its forces. Its basis is def2-SVP on H to F, and def2-TZVP on heavier atoms without the main groups' f functions, with diffuse functions on N, chalcogens and halogens. Every structure, vibration and energy here is from DFT or beyond. ", "energies": "Final energies are single points by PySCF, in the def2-TZVPD basis with density fitting, in SMD's continuum of water at 25 °C, with SMD18's radii for Br and I and at least 2 Å for each metal. Elements past Kr have def2's scalar-relativistic core potentials, and there is no other relativity, no spin–orbit coupling and no counterpoise correction. The second continuum is C-PCM, with 1.2 times the van der Waals radii (1.32 Å for H, and at least 2.4 Å for metals) and no surface tensions. The values in a vacuum are on the same structures. There most ions with two or more negative charges don't bind their last electrons, which only the basis holds in. CCSD(T) is a composite estimate of its basis limit in a vacuum, with ωB97M-V's solvation energy added: Hartree–Fock in quadruple zeta, MP2's correlation extrapolated from triple and quadruple zeta (both by PySCF), and Psi4's DLPNO-CCSD(T) less its local MP2 in triple zeta, with its normal cut-offs, but for a tight one on pairs and looser ones on triples. The bases are jun-cc-pV(n+d)Z for H, B to F and Al to Cl, cc-pwCVnZ for the d block, and aug-cc-pwCVnZ less its highest diffuse shell for the heavier p block, with core potentials from Cu on. The d block's outer cores and the heavier p block's d shells are correlated, and other cores are frozen. On 14 small reactions of ours, the local approximation was 0.014 eV (0.6% of their mean size) from canonical CCSD(T) on average, and at most 0.04 eV (3%), and bound every complex a little too weakly.", "charges_and_bond_orders": "Charges, Wiberg's bond orders (both in intrinsic atomic orbitals) and frontier levels are ωB97M-V's in SMD. Atoms are numbered by their lines in that point's own structure, and angles are in degrees.", "free_energies": "A free energy adds to each method's energy the zero-point and thermal terms of a rigid rotor and harmonic oscillator, with Grimme's free-rotor entropy for soft modes, at 1 mol/L. Each state is the lowest arrangement that was found for it, with no symmetry number or entropy of conformers, so values are for one bond. Changes of conformer and of hydrogen bonds, the moves of protons away from an intermediate's centre or within the reactants' and products' complexes, and a metal's uptake of water are all taken to be fast.", "barriers_and_rates": "The barrier is the largest rise in free energy along the path, from the separate reactants, their complex, or any intermediate that is reached before that rise's top. B3LYP-D4, with estimated thermal terms, judges which minima off the path are so reached. But where such a minimum seemed deep enough to raise the barrier, and its way in lay within about 30 kJ/mol of that top, ωB97M-V at 25 °C settles it for all methods. Every method's barrier is along the path that is lowest by ωB97M-V, which needn't be its own lowest. Rates are Eyring's, with no tunnelling or recrossing. The continuum is that of pure water at 25 °C at every temperature, which is a rough stand-in for a hot or concentrated bath, and its own entropy is counted in the energy. Bringing molecules together costs a gas's entropy here, so a barrier from the separate reactants probably grows too fast with temperature, by roughly 15 kJ/mol in 100 K, and these rates give no reliable activation energy."}, "known_errors": "These calculations missed their check against measurements, in every method. On 31 measured rates of molecules in water, ωB97M-V's barriers are 13 kJ/mol (17%) off on average, which is over a hundredfold in rate. It orders 49 of 53 clearly different pairs of molecules' rates rightly, but its differences are about as far off as the measured ones are large. Against 19 etch rates of Si, Ge and their compounds, each taken as one site's barrier, it's 27 kJ/mol (30%) off, and orders only 16 of 21 clear pairs rightly, so it doesn't predict selectivities. Its 22 activation energies are 30 kJ/mol (51%) too low on average. No molecule tested an oxidation, fluoride's attack on Si, or any bond of Si or Ge but Si–O, and nothing tested HfO₂, ZrO₂, a low-k film or any III–V compound but AlN. For bonds of Ge, ωB97M-V rightly makes SiGe slower than Si in TMAH, but with a barrier 40 kJ/mol (46%) too high. That of Ge in H₂O₂ is 57 (83%) too high, which wrongly makes it slower than Si there, though it really etches far faster. In our own tests, three new searches in place of the one, with an earlier and less thorough way of following them up, moved 102 barriers by 4 kJ/mol (6%) on average, 13 of them by over 10, and by at most 26. Converging and vibrating the structures again in a triple-zeta basis on every atom moved 21 smaller cases' barriers by 1.2 kJ/mol (1.4%) on average, and by at most 4. The forces leave out the grid's response. Adding it, on a finer grid, moved 34 structures' free energies by 0.3 kJ/mol on average (0.4% of a typical barrier), and by at most 3.", "separate_reactants": {"about": "The zero of every level is the cluster alone at 1 mol/L, and the etchant together with its waters at 1 mol/L, each in the continuum. The etchant's waters are arranged as in a further search, for forms with fewer hydrogen bonds, whose softer vibrations lower the free energy. ", "cluster": {"centre": "Ge2", "centre's_charge": 0.15, "centre's_neighbours": [{"atoms": "Ge2–H7", "group": "H, which leaves", "length_ang": 1.546, "bond_order": 0.97, "charge": -0.08}, {"atoms": "Ge2–Ge1", "group": "GeH₃", "length_ang": 2.437, "bond_order": 0.99, "charge": 0.28, "angle_from_the_leaving_atom": 110}, {"atoms": "Ge2–Ge3", "group": "GeH₃", "length_ang": 2.437, "bond_order": 0.99, "charge": 0.28, "angle_from_the_leaving_atom": 110}, {"atoms": "Ge2–H8", "group": "H", "length_ang": 1.546, "bond_order": 0.97, "charge": -0.08, "angle_from_the_leaving_atom": 107}], "highest_filled_eV": -9.348, "lowest_empty_eV": 1.337}, "etchant_with_its_waters": {"molecules": "HO₂⁻ + 3 H₂O", "highest_filled_eV": -8.871, "imaginary_modes_counted_as_real_per_cm": ["54i"]}}, "mechanism": "direct: no adduct of the new group was found to lie on the path", "lowest_path_found": [{"point": "the reactants' complex", "molecules": "Ge₃H₈ + HO₂⁻ + 3 H₂O", "free_energy_at_25_C_kJ_per_mol": {"ωB97M-V": 29.4, "PBE0-D3(BJ)": 30.2, "r²SCAN-D4": 29.4, "LC-ωPBE-D3(BJ)": 30.9, "ωB97M-V in C-PCM": 40.4}, "energy_without_thermal_terms_by_ωB97M-V_kJ_per_mol": -26.9, "centre": "Ge2", "centre's_charge": 0.14, "centre's_neighbours": [{"atoms": "Ge2–H4", "group": "H, which leaves", "length_ang": 1.547, "bond_order": 0.97, "charge": -0.07}, {"atoms": "Ge2–Ge1", "group": "GeH₃", "length_ang": 2.436, "bond_order": 0.99, "charge": 0.28, "angle_from_the_leaving_atom": 108}, {"atoms": "Ge2–Ge3", "group": "GeH₃", "length_ang": 2.435, "bond_order": 1.0, "charge": 0.27, "angle_from_the_leaving_atom": 108}, {"atoms": "Ge2–H13", "group": "H", "length_ang": 1.548, "bond_order": 0.96, "charge": -0.08, "angle_from_the_leaving_atom": 107}], "imaginary_modes_counted_as_real_per_cm": ["12i"]}, {"point": "saddle 1", "what": "Between the two ends of its descents, Ge2–O5 forms, Ge2–H4 breaks and H17 moves from O6 to H4.", "unstable_mode_per_cm": "1006i", "that_mode_mostly_changes": ["O6–H17", "H4–H17"], "free_energy_at_25_C_kJ_per_mol": {"ωB97M-V": 145.8, "PBE0-D3(BJ)": 131.3, "r²SCAN-D4": 117.7, "LC-ωPBE-D3(BJ)": 152.2, "ωB97M-V in C-PCM": 137.6}, "energy_without_thermal_terms_by_ωB97M-V_kJ_per_mol": 85.8, "centre": "Ge2", "centre's_charge": 0.44, "centre's_neighbours": [{"atoms": "Ge2–H4", "group": "H₂, which leaves", "length_ang": 2.04, "bond_order": 0.27, "charge": -0.29}, {"atoms": "Ge2–Ge1", "group": "GeH₃", "length_ang": 2.444, "bond_order": 0.95, "charge": 0.24, "angle_from_the_leaving_atom": 85}, {"atoms": "Ge2–Ge3", "group": "GeH₃", "length_ang": 2.446, "bond_order": 0.95, "charge": 0.25, "angle_from_the_leaving_atom": 84}, {"atoms": "Ge2–O5", "group": "O(O)", "length_ang": 1.936, "bond_order": 0.61, "charge": -0.5, "hydrogen_bonds_accepted": 1, "angle_from_the_leaving_atom": 76}, {"atoms": "Ge2–H13", "group": "H", "length_ang": 1.578, "bond_order": 0.85, "charge": -0.15, "angle_from_the_leaving_atom": 161}], "other_changing_bonds": [{"atoms": "H4–H17", "length_ang": 1.01, "bond_order": 0.43}, {"atoms": "O6–H17", "length_ang": 1.206, "bond_order": 0.44}]}, {"point": "the products' complex", "molecules": "Ge₃H₇O₂⁻ + H₂ + 3 H₂O", "free_energy_at_25_C_kJ_per_mol": {"ωB97M-V": 33.7, "PBE0-D3(BJ)": 40.6, "r²SCAN-D4": 26.8, "LC-ωPBE-D3(BJ)": 39.4, "ωB97M-V in C-PCM": 40.8}, "energy_without_thermal_terms_by_ωB97M-V_kJ_per_mol": -5.5, "centre": "Ge2", "centre's_charge": 0.56, "centre's_neighbours": [{"atoms": "Ge2–H4", "group": "H₂, which leaves", "length_ang": 3.316, "bond_order": 0, "charge": -0.0}, {"atoms": "Ge2–Ge1", "group": "GeH₃", "length_ang": 2.444, "bond_order": 0.95, "charge": 0.25}, {"atoms": "Ge2–Ge3", "group": "GeH₃", "length_ang": 2.449, "bond_order": 0.95, "charge": 0.24}, {"atoms": "Ge2–O5", "group": "O(O)", "length_ang": 1.845, "bond_order": 0.72, "charge": -0.56, "hydrogen_bonds_accepted": 0}, {"atoms": "Ge2–H13", "group": "H", "length_ang": 1.548, "bond_order": 0.94, "charge": -0.08}]}], "barrier": {"at_25_C_kJ_per_mol": {"ωB97M-V": 145.8, "PBE0-D3(BJ)": 131.3, "r²SCAN-D4": 117.7, "LC-ωPBE-D3(BJ)": 152.2, "ωB97M-V in C-PCM": 137.6}, "range_over_the_methods_kJ_per_mol": 34.5, "that_range_as_percent_of_ωB97M-V's_barrier": 24, "by_ωB97M-V_it_runs": "from the separate reactants to saddle 1", "its_parts_by_ωB97M-V_kJ_per_mol": {"energy_in_a_vacuum": 26.4, "the_continuum": 59.4, "zero_point_energy": -0.7, "thermal_enthalpy": -3.9, "minus_T_times_entropy": 64.5}, "the_same_rise_by_the_structures'_B3LYP-D4_kJ_per_mol": 145.4}, "rates": [{"celsius": 25, "barrier_by_ωB97M-V_kJ_per_mol": 145.8, "log10_of_the_rate_per_second_with_1_mol_per_L_of_etchant": {"ωB97M-V": -12.8, "PBE0-D3(BJ)": -10.2, "r²SCAN-D4": -7.8, "LC-ωPBE-D3(BJ)": -13.9, "ωB97M-V in C-PCM": -11.3}, "log10_of_the_dilute_rate_constant_from_the_separate_reactants_by_ωB97M-V_L_per_mol_s": -12.8}, {"celsius": 80, "barrier_by_ωB97M-V_kJ_per_mol": 157.4, "log10_of_the_rate_per_second_with_1_mol_per_L_of_etchant": {"ωB97M-V": -10.4, "PBE0-D3(BJ)": -8.3, "r²SCAN-D4": -6.3, "LC-ωPBE-D3(BJ)": -11.4, "ωB97M-V in C-PCM": -9.2}}], "another_path": {"mechanism": "direct: no adduct of the new group was found to lie on the path", "points": ["the reactants' complex", {"point": "saddle 2", "what": "Between the two ends of its descents, Ge2–O5 forms and Ge2–H4 breaks.", "unstable_mode_per_cm": "114i", "that_mode_mostly_changes": ["Ge2–H4"], "free_energy_at_25_C_kJ_per_mol": {"ωB97M-V": 147.6, "PBE0-D3(BJ)": 139.1, "r²SCAN-D4": 131.0, "LC-ωPBE-D3(BJ)": 155.0, "ωB97M-V in C-PCM": 142.0}, "energy_without_thermal_terms_by_ωB97M-V_kJ_per_mol": 84.1, "centre": "Ge2", "centre's_charge": 0.48, "centre's_neighbours": [{"atoms": "Ge2–H4", "group": "H, which leaves", "length_ang": 2.401, "bond_order": 0.15, "charge": -0.43}, {"atoms": "Ge2–Ge1", "group": "GeH₃", "length_ang": 2.439, "bond_order": 0.95, "charge": 0.25, "angle_from_the_leaving_atom": 79}, {"atoms": "Ge2–Ge3", "group": "GeH₃", "length_ang": 2.435, "bond_order": 0.96, "charge": 0.27, "angle_from_the_leaving_atom": 79}, {"atoms": "Ge2–O5", "group": "O(O)", "length_ang": 1.905, "bond_order": 0.66, "charge": -0.5, "hydrogen_bonds_accepted": 1, "angle_from_the_leaving_atom": 75}, {"atoms": "Ge2–H13", "group": "H", "length_ang": 1.567, "bond_order": 0.88, "charge": -0.13, "angle_from_the_leaving_atom": 164}]}, {"point": "intermediate 1", "what": "an intermediate with the bond broken and a new group on the centre", "molecules": "Ge₃H₈O₂ + H⁻ + 3 H₂O", "free_energy_at_25_C_kJ_per_mol": {"ωB97M-V": 132.3, "PBE0-D3(BJ)": 128.3, "r²SCAN-D4": 119.7, "LC-ωPBE-D3(BJ)": 139.9, "ωB97M-V in C-PCM": 131.6}, "energy_without_thermal_terms_by_ωB97M-V_kJ_per_mol": 73.8, "centre": "Ge2", "centre's_charge": 0.55, "centre's_neighbours": [{"atoms": "Ge2–H4", "group": "H, which leaves", "length_ang": 3.931, "bond_order": 0, "charge": -0.55}, {"atoms": "Ge2–Ge1", "group": "GeH₃", "length_ang": 2.446, "bond_order": 0.96, "charge": 0.27, "angle_from_the_leaving_atom": 135}, {"atoms": "Ge2–Ge3", "group": "GeH₃", "length_ang": 2.442, "bond_order": 0.96, "charge": 0.25, "angle_from_the_leaving_atom": 62}, {"atoms": "Ge2–O5", "group": "O(O)", "length_ang": 1.869, "bond_order": 0.68, "charge": -0.51, "hydrogen_bonds_accepted": 1, "angle_from_the_leaving_atom": 50}, {"atoms": "Ge2–H13", "group": "H", "length_ang": 1.546, "bond_order": 0.94, "charge": -0.08, "angle_from_the_leaving_atom": 108}]}, {"point": "saddle 3", "what": "Between the two ends of its descents, H17 moves from O6 to H4.", "unstable_mode_per_cm": "914i", "that_mode_mostly_changes": ["H4–H17", "O6–H17"], "free_energy_at_25_C_kJ_per_mol": {"ωB97M-V": 127.9, "PBE0-D3(BJ)": 123.0, "r²SCAN-D4": 111.9, "LC-ωPBE-D3(BJ)": 135.8, "ωB97M-V in C-PCM": 127.7}, "energy_without_thermal_terms_by_ωB97M-V_kJ_per_mol": 78.1, "note": "By ωB97M-V, with the thermal terms, it lies under a neighbouring minimum, and so is no barrier from that side.", "centre": "Ge2", "centre's_charge": 0.55, "centre's_neighbours": [{"atoms": "Ge2–H4", "group": "H, which leaves", "length_ang": 3.862, "bond_order": 0, "charge": -0.47}, {"atoms": "Ge2–Ge1", "group": "GeH₃", "length_ang": 2.446, "bond_order": 0.96, "charge": 0.27, "angle_from_the_leaving_atom": 136}, {"atoms": "Ge2–Ge3", "group": "GeH₃", "length_ang": 2.442, "bond_order": 0.96, "charge": 0.25, "angle_from_the_leaving_atom": 61}, {"atoms": "Ge2–O5", "group": "O(O)", "length_ang": 1.863, "bond_order": 0.69, "charge": -0.51, "hydrogen_bonds_accepted": 1, "angle_from_the_leaving_atom": 50}, {"atoms": "Ge2–H13", "group": "H", "length_ang": 1.547, "bond_order": 0.94, "charge": -0.09, "angle_from_the_leaving_atom": 108}], "other_changing_bonds": [{"atoms": "H4–H17", "length_ang": 1.093, "bond_order": 0.44}, {"atoms": "O6–H17", "length_ang": 1.163, "bond_order": 0.46}], "other_imaginary_modes_counted_as_real_per_cm": ["7i"]}, "the products' complex"], "barrier_at_25_C_kJ_per_mol": {"ωB97M-V": 147.6, "PBE0-D3(BJ)": 139.1, "r²SCAN-D4": 131.0, "LC-ωPBE-D3(BJ)": 155.0, "ωB97M-V in C-PCM": 142.0}}, "net_reaction": {"about": "That bond's reaction with the neutral reagent, between separate molecules in the continuum with no explicit water, each at 1 mol/L but for water, which is pure. Against eight measured equilibria, ωB97M-V's net reactions are 28 kJ/mol (109%) too favourable for the four in which HF replaces a borate's OH, and 6 (47%) off on average for the rest.", "smiles": "OO + [GeH3][GeH2][GeH3] >> O[O][GeH]([GeH3])[GeH3] + [H][H]", "free_energy_at_25_C_kJ_per_mol": {"ωB97M-V": 10.5, "PBE0-D3(BJ)": 17.4, "r²SCAN-D4": 3.3, "LC-ωPBE-D3(BJ)": 17.2, "CCSD(T)": 11.5, "ωB97M-V in C-PCM": 10.9}, "energy_without_thermal_terms_by_ωB97M-V_kJ_per_mol": 11.8}, "other_saddles_or_held_points": {"about": "These are the structures' own B3LYP-D4 energies, with no thermal terms, above the reactants' complex. None is on the paths above.", "list": [{"between": ["the reactants' complex", "an adduct"], "is_a_saddle": true, "energy_kJ_per_mol": 65.1, "changing_bonds_ang": ["Ge–O 2.33"]}]}, "starts_in_the_search": 8238, "series": ["Ge–H, with H or GeH₃ on the centre, in which what changes is the number of GeH₃ groups on the centre", "MH–H with two M′H₃ groups, in which what changes is the elements M and M′", "GeH(GeH₃)₂–H with each etchant"], "structures_ang": {"the separate cluster": ["Ge 0.078 -1.775 1.013", "Ge -0.942 0.286 0.205", "Ge 0.616 1.564 -1.163", "H 1.325 -1.458 1.865", "H -0.905 -2.591 1.881", "H 0.518 -2.656 -0.175", "H -2.202 -0.053 -0.624", "H -1.400 1.145 1.406", "H -0.028 2.865 -1.689", "H 1.074 0.728 -2.376", "H 1.867 1.945 -0.344"], "the reactants' complex": ["Ge 1.591 0.019 2.117", "Ge 2.323 1.058 0.039", "Ge 0.557 2.105 -1.271", "H 3.378 2.138 0.380", "O -1.164 -1.118 -0.173", "O -1.406 -2.229 0.747", "O -3.164 -1.282 -1.881", "O 0.727 -2.039 -1.754", "O -2.139 0.940 1.142", "H 0.447 0.816 2.777", "H 2.761 -0.043 3.124", "H 1.107 -1.428 1.887", "H 3.044 -0.005 -0.823", "H -0.201 3.141 -0.416", "H -0.453 1.078 -1.812", "H 1.179 2.848 -2.474", "H -0.672 -2.141 1.380", "H -3.908 -0.834 -1.454", "H -2.411 -1.221 -1.214", "H 0.026 -1.658 -1.137", "H 1.539 -1.559 -1.535", "H -1.421 1.248 1.715", "H -1.741 0.162 0.638"], "saddle 1": ["Ge 0.124 0.704 -2.076", "Ge 1.297 0.539 0.062", "Ge 2.758 2.444 0.532", "H -0.168 1.780 0.753", "O 0.477 -0.456 1.506", "O -0.684 0.158 2.091", "O -2.025 -2.745 -0.938", "O 0.084 -3.116 0.910", "O -2.812 -0.744 0.735", "H -1.195 -0.099 -2.053", "H 0.966 0.179 -3.263", "H -0.239 2.180 -2.356", "H 2.262 -0.704 -0.060", "H 2.107 3.744 0.007", "H 4.162 2.311 -0.107", "H 2.958 2.610 2.056", "H -0.572 1.175 1.454", "H -2.342 -1.990 -0.378", "H -1.639 -2.320 -1.719", "H -0.622 -3.087 0.229", "H 0.220 -2.167 1.139", "H -2.012 -0.424 1.245", "H -3.104 0.029 0.229"], "the products' complex": ["Ge -1.126 -1.986 1.655", "Ge 0.849 -0.800 0.838", "Ge 1.444 -1.261 -1.493", "H 3.254 1.230 -0.207", "O 0.605 1.015 1.064", "O -0.535 1.484 0.268", "O -2.534 1.510 1.959", "O -1.847 0.094 -1.597", "O 0.676 2.919 -1.566", "H -1.408 -1.628 3.129", "H -0.873 -3.506 1.560", "H -2.381 -1.655 0.824", "H 2.055 -1.019 1.784", "H 0.472 -2.283 -2.115", "H 1.414 0.029 -2.334", "H 2.870 -1.850 -1.560", "H -1.763 1.489 1.305", "H -2.956 0.644 1.866", "H 3.983 1.079 -0.363", "H -2.230 -0.677 -1.155", "H -1.303 0.536 -0.886", "H 0.204 2.369 -0.862", "H 1.130 2.264 -2.116"], "saddle 2": ["Ge -1.016 0.855 -1.711", "Ge -1.186 -1.223 -0.445", "Ge -3.054 -1.390 1.108", "H -0.510 0.317 1.269", "O 0.417 -1.958 0.272", "O 0.870 -1.432 1.542", "O 3.156 1.387 -0.496", "O 1.086 2.224 1.087", "O 2.581 -1.244 -1.309", "H -1.751 1.978 -0.953", "H -1.652 0.712 -3.116", "H 0.455 1.272 -1.899", "H -1.234 -2.404 -1.475", "H -2.587 -2.059 2.417", "H -3.573 0.024 1.437", "H -4.222 -2.225 0.532", "H 0.295 -0.531 1.569", "H 2.411 1.705 0.075", "H 3.128 1.958 -1.278", "H 1.378 2.409 1.993", "H 0.438 1.461 1.181", "H 2.768 -0.322 -1.026", "H 1.801 -1.515 -0.773"], "intermediate 1": ["Ge 0.453 2.741 -1.479", "Ge -0.616 1.767 0.493", "Ge 0.852 0.573 2.036", "H -1.613 -1.874 1.593", "O -1.783 0.538 -0.297", "O -2.677 -0.018 0.707", "O -0.408 -3.405 0.107", "O 2.250 -0.503 -1.619", "O -0.362 -1.348 -1.750", "H 0.175 1.856 -2.707", "H -0.110 4.153 -1.741", "H 1.972 2.843 -1.256", "H -1.557 2.751 1.226", "H 0.109 0.137 3.313", "H 1.451 -0.666 1.347", "H 2.004 1.522 2.434", "H -2.154 -0.878 1.093", "H -0.893 -2.794 0.758", "H 0.468 -3.534 0.503", "H 2.379 -0.248 -0.693", "H 1.302 -0.787 -1.661", "H -0.900 -0.691 -1.249", "H -0.343 -2.136 -1.158"], "saddle 3": ["Ge -2.747 -1.216 -1.043", "Ge -0.482 -0.641 -1.767", "Ge 0.136 1.716 -1.611", "H 2.826 0.294 -0.007", "O 0.556 -1.622 -0.571", "O 1.959 -1.554 -0.966", "O 2.309 0.737 2.381", "O -1.901 1.000 1.828", "O 0.084 -0.888 2.036", "H -3.615 0.052 -0.954", "H -2.695 -1.893 0.339", "H -3.392 -2.190 -2.050", "H -0.125 -1.236 -3.149", "H -0.937 2.549 -2.347", "H 0.177 2.165 -0.138", "H 1.504 1.992 -2.260", "H 2.378 -0.598 -0.454", "H 3.033 0.344 2.892", "H 2.563 0.576 1.421", "H -1.582 1.616 1.152", "H -1.188 0.316 1.889", "H 0.868 -0.339 2.270", "H 0.271 -1.179 1.110"]}, "run_times": ["search by a learned potential (OrbMol-v2) plus a model of solvation, 4 runs (11 to 23 atoms): 83 to 1,089 s each on 16 vCPUs (AMD EPYC).", "convergence of saddles, with the descents to their ends, by B3LYP-D4 in C-PCM water, in PySCF, 7 runs (23 atoms): 219 to 1,088 s each on 8 vCPUs (AMD EPYC, Intel Xeon).", "relaxation of the lowest candidates by B3LYP-D4 in C-PCM water, in PySCF, 3 runs (23 atoms): 389 to 555 s each on 8 vCPUs (AMD EPYC, Intel Xeon).", "vibrations by B3LYP-D4 in C-PCM water, in PySCF, 7 runs (13 to 23 atoms): 162 to 888 s each on 16 vCPUs (AMD EPYC, Intel Xeon).", "relaxation of the lowest candidates by B3LYP-D4 in C-PCM water, in PySCF, 5 runs (2 to 13 atoms): 12 to 278 s each on 4 vCPUs (AMD EPYC).", "vibrations by B3LYP-D4 in C-PCM water, in PySCF, 4 runs (2 to 12 atoms): 4 to 227 s each on 4 vCPUs (AMD EPYC).", "search by a learned potential (OrbMol-v2) plus a model of solvation, 2 runs (2 to 4 atoms): 13 to 60 s each on 4 vCPUs (AMD EPYC).", "def2-TZVPD single points in PySCF, in four functionals in SMD water, and in ωB97M-V also in C-PCM and a vacuum, 11 runs (2 to 23 atoms): 5 to 899 s each on 4 vCPUs (AMD EPYC, Intel Xeon)."]}